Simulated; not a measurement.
{"step": "Rh(CH2CHCHCH)(Cp)* → Rh(Cp)* + CH2CHCHCH*", "abbreviations": {"Cp": "cyclopentadienyl, C5H5"}, "face": "Rh(111)", "about": "Part of a network of reactions for the thermal atomic layer deposition of Rh on itself. The slab was cut from the crystal at rev-vdW-DF2's lattice (a = 3.811 Å), and is 6.6 Å thick, with its lowest 50% of atoms held. In rev-vdW-DF2's tests of this slab with Cl, CO and an adatom, a finer k-mesh than the energies' moved an energy of adsorption by up to 0.01 eV (0.6%), a wider cell (where the site was the same) by 0.04 eV (2.1%), and more held layers by 0.06 eV (3.0%), where the percentages are of those energies' mean size. The clean slab has no moment in rev-vdW-DF2, but r²SCAN+rVV10 has a magnetic state that is 3 meV an atom lower, which isn't used.", "method": "Plane-wave PAW DFT in our DFT code. rev-vdW-DF2 made the structures and vibrations, from starts that learned potentials proposed, and r²SCAN+rVV10, optB88-vdW and RPBE are single points on those structures. optB88-vdW is close kin to rev-vdW-DF2, so their agreement shows little, and RPBE has no dispersion, so it binds large fragments too weakly. A star marks what is adsorbed. Each fragment is alone in its cell on a clean face, where a film that grows is crowded and rough. Energies are electronic, with no zero-point energy unless they say so. The slab is Rh100, with its lowest 50 atoms held, in a cell of 1.57 nm² by 25 Å, with a dipole correction. Its k-mesh is 2×2 shifted for structures and 3×3 for energies, which are extrapolated from a Gaussian smearing of 0.2 eV. Each energy had a search for lower electronic states. rev-vdW-DF2's also tested for a magnet, and the other methods have spin only where it found one. Wavenumbers are with the slab held still, so by the reduced mass the stretch of a bond to one of its atoms is too low, by up to about half where that atom is much the lighter. Reactants and products are each at their lowest found, and apart, from runs that aren't among those timed here. Atoms count as bonded within 1.22 times the sum of their covalent radii plus 0.1 Å, and hollows of different stacking aren't told apart.", "search": "The learned potential PET-MAD began 32 scans, and refined the lowest, which it also tried at 24 other places. Another learned potential climbed from 32 copies of the lowest tops. DFT tried 1 of the lowest paths, and a lower one may exist. Moves between sites and conformers are taken to be faster than the step. One calculator jumped between all these structures, which is the likely cause of any warning on its trajectory's energy.", "known_errors": ["Against 15 barriers of small molecules on Ru, Rh, Ir and NiAl, derived from measurements (three are those of functionals that match molecular beams, one of them RPBE), the mean absolute error was 0.41 eV (46% of the mean size) in rev-vdW-DF2, 0.50 (55%) in r²SCAN+rVV10, 0.35 (39%) in optB88-vdW and 0.16 (18%) in RPBE. On average rev-vdW-DF2 put the 7 from the gas 0.56 eV (77%) too low, the 5 splittings on the surface 0.29 eV (31%) too low and the 3 recombinations 0.28 eV (22%) too high. In rev-vdW-DF2, 29 differences between them of over 0.2 eV (0.87 on average) were 58% off, and 86% had the right sign. So rev-vdW-DF2 missed our pass mark (0.2 eV and 25%, with differences under 50% off and 85% right in sign). RPBE met it. Trends between faces are barely tested. No measured case had a halogen, a precursor or a large ligand, or was on Mo or a silicide.", "In all 26 whole reactions that were checked against tabulated enthalpies (of metal halides, carbonyls and RuO₄), all four methods put the way from the gaseous precursor to the film too far uphill, by a mean 1.6 to 1.9 eV a molecule (47% to 57% of the mean size). Their spread doesn't show this error, and how it's shared among the steps is unknown.", "A random 162 steps were searched again on PET-MAD alone, about three times as hard and from another seed. In rev-vdW-DF2 its top was over 0.1 eV lower (about 14% of a typical barrier) in 24, and that much higher in 11. Only 10 of the lower ones were converged saddles that lead to the products, and those were at most 0.5 eV lower.", "As a test of the program alone, VASP made r²SCAN+rVV10 single points on the same structures for 1099 steps of smaller fragments without spin. Its barriers differed from our DFT code's by a mean 0.004 eV (0.6% of their mean size), and by at most 0.03."], "outcome": "The top is a saddle that was converged on DFT's forces, with a negative curvature along its mode. DFT relaxations from its two sides gave the structures before and after it. Those could stop at 0.05 eV/Å, so either may be a shelf and no true minimum.", "top_above_the_reactants_eV": {"rev-vdW-DF2": 0.17, "r²SCAN+rVV10": 0.16, "optB88-vdW": 0.2, "RPBE": 0.16, "range": "0.04 eV, 23% of their mean size (0.04 eV without RPBE)"}, "reaction_energy_eV": {"rev-vdW-DF2": 0.02, "r²SCAN+rVV10": -0.01, "optB88-vdW": 0.01, "RPBE": -0.16, "range": "0.18 eV, of values near zero (0.03 eV without RPBE)", "signs": "too near zero to tell"}, "rates": {"about": "By transition-state theory, at kT/h over the highest in free energy of the top and the two sides, with no tunnelling, diffusion or count of equivalent paths. Where two fragments meet, a constant is per site, and is to be multiplied by both coverages. The adsorbate's atoms vibrate harmonically on a rigid slab, with imaginary modes and those under 50 cm⁻¹ raised to that, which understates the entropy of what is loosely bound.", "°C": [200, 300, 400], "forward": {"rev-vdW-DF2_zero_point_change_to_the_top_eV": -0.04, "rev-vdW-DF2_prefactor_over_the_top_at_300_°C_per_s": "5.4e+12", "log10_rate_constant_per_s": {"rev-vdW-DF2": [11.4, 11.6, 11.8], "r²SCAN+rVV10": [11.4, 11.7, 11.9], "optB88-vdW": [11.1, 11.4, 11.6], "RPBE": [11.5, 11.7, 11.9], "range": [0.4, 0.3, 0.3], "range_without_RPBE": [0.3, 0.3, 0.3]}}, "backward": {"rev-vdW-DF2_zero_point_change_to_the_top_eV": -0.01, "rev-vdW-DF2_prefactor_over_the_top_at_300_°C_per_s": "2.6e+12", "log10_rate_constant_per_s": {"rev-vdW-DF2": [10.9, 11.2, 11.4], "r²SCAN+rVV10": [10.7, 11.0, 11.3], "optB88-vdW": [10.6, 10.9, 11.2], "RPBE": [9.2, 9.8, 10.2], "range": [1.7, 1.4, 1.2], "range_without_RPBE": [0.3, 0.3, 0.2]}}}, "in_rev-vdW-DF2": {"apart": {"Rh(CH2CHCHCH)(Cp)*": "Rh to 3 Rh; C to 2 Rh; C to 1 Rh (×3)", "Rh(Cp)*": "Rh to 3 Rh", "CH2CHCHCH*": "C to 2 Rh; C to 1 Rh (×3)"}, "along_the_path": {"before": {"eV_against_the_top_on_the_structures_mesh": -0.14, "parting_Rh1–C12_Å": 2.13, "bonded": "Rh to 3 Rh; C to 2 Rh; H to 1 Rh; C to 1 Rh (×3)"}, "top": {"eV_against_the_top_on_the_structures_mesh": 0.0, "parting_Rh1–C12_Å": 2.63, "bonded": "Rh to 3 Rh; C to 3 Rh; C to 1 Rh (×3)"}, "after": {"eV_against_the_top_on_the_structures_mesh": -0.07, "parting_Rh1–C12_Å": 3.39, "bonded": "Rh to 4 Rh; C to 3 Rh; C to 1 Rh (×3)"}}, "at_the_top": {"bonds_to_the_slab_Å": {"Rh1–Rh(s)": [2.55, 2.57, 2.64], "C12–Rh(s)": [2.01, 2.32, 2.36], "C14–Rh(s)": [2.16], "C16–Rh(s)": [2.23], "C18–Rh(s)": [2.15]}, "own_bonds_Å": {"Rh1–C2": 2.23, "Rh1–C4": 2.23, "C2–C4": 1.43, "Rh1–C6": 2.22, "C4–C6": 1.43, "Rh1–C8": 2.18, "C6–C8": 1.43, "Rh1–C10": 2.18, "C2–C10": 1.43, "C8–C10": 1.44, "C12–C14": 1.44, "C14–C16": 1.47, "C16–C18": 1.42}, "bader_charge_e": -0.02, "bader_charges_e": {"Rh1": 0.3, "C2": -0.08, "C4": -0.07, "C6": -0.08, "C8": -0.07, "C10": -0.07, "C12": -0.28, "C14": -0.07, "C16": -0.07, "C18": -0.1}, "work_function_eV": {"clean": 5.42, "with_it": 4.39}, "d_band_centre_of_the_bonded_atoms_when_clean_eV": -1.77, "largest_move_of_a_slab_atom_Å": 0.2, "wavenumbers_cm-1": "87i 37 49 64 97 111 121 142 177 301 310 324 330 340 392 467 484 539 548 620 716 744 785 795 799 801 821 825 846 878 884 897 928 986 990 1027 1037 1037 1067 1098 1157 1209 1243 1327 1328 1346 1365 1396 1400 1434 2675 2988 2998 3017 3087 3130 3133 3143 3146 3154", "structure_Å": "Rh1 0.00 0.00 2.09; C2 -0.68 1.04 3.94; H3 -1.59 1.63 4.00; C4 -0.56 -0.36 4.22; H5 -1.37 -1.02 4.52; C6 0.81 -0.75 4.01; H7 1.22 -1.75 4.14; C8 1.53 0.41 3.59; H9 2.59 0.45 3.34; C10 0.61 1.51 3.54; H11 0.85 2.53 3.23; C12 -1.46 -2.14 1.61; H13 -0.58 -2.70 2.02; C14 -2.73 -2.57 2.14; H15 -2.73 -3.46 2.79; C16 -3.93 -1.74 2.22; H17 -4.82 -2.27 2.56; C18 -3.97 -0.32 2.26; H19 -3.03 0.24 2.40; H20 -4.87 0.16 2.65; Rh(s) -1.46 -0.86 0.06; Rh(s) 1.26 -0.90 0.04; Rh(s) -0.13 1.49 0.02; Rh(s) -0.12 -3.26 0.03; Rh(s) -2.83 -3.24 0.09; Rh(s) -4.21 -0.87 0.19"}}, "notes": ["Whatever has over nine atoms other than H is in a wider cell than the rest. Each energy is taken against its own cell's clean slab."], "run_times": ["a search for a fragment's poses with the learned potential PET-MAD (120 atoms): 1,508 s on 16 vCPUs (Intel Xeon).", "a search for a step's saddles with the learned potential PET-MAD (120 atoms): 2,145 s on 16 vCPUs (Intel Xeon).", "rev-vdW-DF2 search for a saddle and its ends in our DFT code, with the learned potential PET-MAD choosing the steps (120 atoms): 1,092 s on 16 vCPUs (AMD EPYC).", "rev-vdW-DF2 relaxation of a slab in our DFT code (100 atoms): 59 s on 16 vCPUs (AMD EPYC).", "rev-vdW-DF2 single point on a slab in our DFT code, with a search for lower electronic states, 3 runs (100 to 120 atoms): 37 to 1,190 s each on 16 vCPUs (AMD EPYC, Intel Xeon).", "r²SCAN+rVV10 single point on a slab in our DFT code, with a search for lower electronic states, 2 runs (100 to 120 atoms): 352 to 361 s each on 16 vCPUs (AMD EPYC).", "optB88-vdW single point on a slab in our DFT code, with a search for lower electronic states, 2 runs (100 to 120 atoms): 75 to 113 s each on 16 vCPUs (AMD EPYC).", "RPBE single point on a slab in our DFT code, with a search for lower electronic states, 2 runs (100 to 120 atoms): 57 to 295 s each on 16 vCPUs (AMD EPYC, Intel Xeon).", "searches for saddles and their ends with a learned potential, and not DFT (120 atoms): 8 s on one shared H100.", "rev-vdW-DF2 force constants of an adsorbate by finite differences in our DFT code, 4 runs (120 atoms): 1,014 to 2,780 s each on 16 vCPUs (AMD EPYC, Intel Xeon)."]}